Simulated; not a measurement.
{"formula": "Sb4Se3S3", "space_group": "P2_1/m", "property": "point defect", "of": {"defect": "S vacancy", "site": ["S", "2e", 0.0586, 0.25, 0.8836]}, "method": {"name": "r²SCAN+rVV10 supercell at one k-point, searched from several starting structures in PBEsol, corrected for its size, and set against HSE06's band edges, with the energies of the states that are stable or nearly so from a larger supercell of 120 atoms", "program": "VASP 6.6.1, with our DFT code for the band edges and the permittivity, and pydefect 0.10.1 for the correction", "known_error": "Seven anion vacancies' levels were 0.6 eV from measured ones on average; formation energies were 0.5 eV off for Schottky and Frenkel pairs, nearly all in halides, and a like calculation of neutral oxygen vacancies was 0.8 eV off; those tests had no larger supercell."}, "notes": ["Only the nearest neighbours are listed, so longer bonds may be left out. An element's sites are numbered in the order in which the structure lists them.", "The remaining notes are on the crystal's structure and ground state.", "Without spin–orbit coupling, a narrow gap in r²SCAN+rVV10 of a compound of Sb, Te, Hg or Tl can be too wide as well as too narrow."], "values": {"host_band_gap_eV": 1.54, "stable_charges": [2, -2], "further_charges_may_be_stable": true, "transition_levels": [{"charges": "+2/-2", "above_valence_band_eV": 1.08, "below_conduction_band_eV": 0.45}], "formation_energy_with_fermi_level_at_valence_band_top_eV": {"+2": -0.9, "+1": 0.23, "0": 1.28, "-1": 2.37, "-2": 3.43}, "formation_energy_with_fermi_level_in_mid_gap_eV": 0.64, "growth_for_these_energies": {"favours_the_defect": "most", "chemical_potentials_from_elements_at_0_K_eV": {"S": -0.53}, "in_equilibrium_with": ["elemental Sb", "solid Sb₂Se₃ from the Materials Project"]}, "opposite_growth": {"chemical_potentials_from_elements_at_0_K_eV": {"S": -0.06}, "in_equilibrium_with": ["solid Sb₂S₃ from the Materials Project", "solid SbSe₂ (structure by analogy)"], "adds_to_formation_energy_eV": 0.47}, "capture_of_a_carrier": {"charge_before": -2, "captures": "hole", "zero_phonon_line_eV": 1.06, "relaxation_energy_eV": 0.38, "mean_phonon_energy_meV": 17, "huang_rhys_factor": 22.6, "classical_barrier_to_nonradiative_capture_eV": 0.31, "emission_peak_if_radiative_eV": 0.69, "emission_width_at_300_K_eV": 0.33}}, "structure": {"cell": {"a": 11.366, "b": 3.913, "c": 11.876, "beta": 91}, "sites": [["Sb", "2e", 0.0246, 0.25, 0.3555], ["Sb", "2e", 0.4655, 0.25, 0.858], ["Sb", "2e", 0.6762, 0.25, 0.5312], ["Sb", "2e", 0.8296, 0.25, 0.0269], ["Se", "2e", 0.443, 0.25, 0.3698], ["Se", "2e", 0.697, 0.25, 0.2094], ["Se", "2e", 0.817, 0.25, 0.7128], ["S", "2e", 0.0586, 0.25, 0.8836], ["S", "2e", 0.1237, 0.25, 0.5415], ["S", "2e", 0.3784, 0.25, 0.0462]], "relaxed_in": "r²SCAN+rVV10", "starting_structure": "an ordered model of a disordered alloy, made by putting other elements into a structure from the Materials Project or the Crystallography Open Database and relaxing it with the learned potential PET-OMat"}, "ground_state": {"method": "r²SCAN+rVV10", "program": "our DFT code", "energy_above_hull_meV_per_atom": 1, "magnetic_order": "none"}, "notes_on_the_results": {"notes": ["Charges from +2 to −2 were calculated, in a supercell of 60 atoms whose images lie 11.4 Å apart. There, at one mean-value k-point, away from Γ, VASP relaxed 28 defect structures with PBEsol, and then, with r²SCAN+rVV10, the best at each charge that the defect held. A relaxation stops, often at its first step in the second functional, once it is predicted to gain under 4 meV more in the first or 8 meV in the second, and that gain is counted. One that runs out of steps may have up to 50 meV left. The size correction (after Kumagai and Oba) uses a static permittivity taken as 12 to 94 by axis. In our DFT code's perturbation theory with r²SCAN a polar vibration is too near zero in frequency to fix the permittivity, and that vibration is taken as real and very soft. Each of three sites of S had its own search through the charges. The numbers here are for the site S1, on which the defect costs least in r²SCAN+rVV10, to within 0.1 eV, in mid-gap.", "Aligned by the mean electrostatic potential, HSE06's valence-band top lies 0.22 eV below r²SCAN+rVV10's, and its conduction-band bottom 0.18 eV above r²SCAN+rVV10's, whose gap is 1.14 eV with the supercell's settings. These values leave out spin–orbit coupling, which narrows the ground state's gap by 0.04 eV. Unless it is said below, a deep level stays put while those edges move, so its depth changes by that edge's shift.", "With r²SCAN+rVV10, VASP also relaxed the states that are stable or nearly so in a larger supercell, of 120 atoms whose images lie 16.3 Å apart, and corrected them likewise. That changed their energies by −0.02 eV at +2, −0.01 eV at +1, −0.01 eV at 0, −0.01 eV at −1 and +0.09 eV at −2. The results include those changes, while the structures, the relaxation that follows a capture and any other state's energy are the first cell's. Counting from the valence-band top, the first cell alone gave (+2/−2) at 1.05 eV.", "The level (+2/−2) takes more than one electron at once, but there the charge +1 lies 0.04 eV higher, 0 lies 0.01 eV higher and −1 lies 0.02 eV higher, so near that a negative U isn't shown.", "At a charge of +2, its 2 nearest Sb (at first 2.55 Å away) move about 0.35 Å outwards. At a charge of −2, one Sb atom nearby moves 1.2 Å towards the site, and then has 1 Se at 2.82 Å, 2 S at 2.88 to 3.12 Å and 2 Sb at 3.11 to 3.29 Å.", "At a charge of 0 it or the atoms near it can rearrange, but the best such structure that was found misses being stable by 0.01 eV where it comes nearest: its 2 nearest Sb (at first 2.55 Å away) move about 0.2 Å inwards.", "These energies put the crystal 1 meV per atom above its competing phases of other formulas, which is within the functional's error, so it is taken as level with them, which narrows the chemical potentials' range or fixes them.", "At a charge of −2 the defect can capture a hole from the valence-band top, which frees 1.06 eV. The atoms then move, by 5.8 amu^½ Å in mass-weighted distance, and give 0.38 eV to phonons, so the emission peaks at 0.69 eV. Of that relaxation, 0.08 eV is the correction for the cell's size, mostly for the ions' polarisation beyond it. The motion and its forces are only those within the cell. By the forces that set off that motion, the phonons' mean energy is 17 meV, and so the Huang–Rhys factor is 23. That makes the band 0.19 eV wide at half its height in the cold, and 0.33 eV at 300 K. The two states' parabolas cross 0.31 eV up, which is the classical barrier to capture without light. Any error in HSE06's gap passes into these energies. This capture is at the level (−1/−2), 1.06 eV above the valence-band top and 0.47 eV below the conduction-band bottom. That isn't among the levels above, since the state at a charge of −1 misses being stable by 0.02 eV where it comes nearest. In that state, with one unpaired electron and 45% of the atoms' spin on one Sb, one Sb atom nearby moves 1.4 Å towards the site, and then has 2 S at 2.75 to 3.20 Å, 1 Se at 2.80 Å and 1 Sb at 3.11 Å. Stiff modes rule the phonons' mean energy, so the Huang–Rhys factor is a lower bound. In our tests in GaN, this method's emission peaks were 0.15 to 0.9 eV too low.", "The levels on the other sites are only for information, and are from r²SCAN+rVV10's energies in the first supercell, counted from HSE06's valence-band top. On S2 it costs 0.43 eV more in mid-gap, and has (+2/0) unsettled at 0.75 eV. On S3 it costs 0.44 eV more in mid-gap, and has (+2/0) at 0.72 eV. Another site is within 0.1 eV of the cheapest somewhere in the gap, and its donor, acceptor and deepest levels may differ from the reported site's by over 0.25 eV, so the real crystal may have both sites' levels. So a lower state on another site may have been missed.", "With the Fermi level less than 0.45 eV above the valence-band top its energy is below zero, so it would form until it had pushed the Fermi level back."]}, "run_times": {"this_property": ["Our DFT code, r²SCAN single point (20 atoms, 20 k-points): 14 s on 4 vCPUs (AMD EPYC).", "Our DFT code, r²SCAN single point (20 atoms, 84 k-points): 10 s on 16 vCPUs (AMD EPYC).", "Our DFT code, r²SCAN single point with band energies, 4 runs (20 atoms): from 9 s (48 k-points, bands at 4 k-points) to 18 s (20 k-points, bands at 66 k-points) on 16 vCPUs, summing to 48 s.", "Our DFT code, HSE06 single point with band energies (20 atoms, 36 k-points, bands at 8 k-points): 70 min on 32 vCPUs (AMD EPYC).", "Our DFT code, r²SCAN DFPT Γ-point phonons, permittivity and Born charges with their ground state (20 atoms, 48 k-points, 48-point k-mesh for the density and further k-points of its own for the field's response): 5.3 min on 16 vCPUs (AMD EPYC).", "Our DFT code, r²SCAN DFPT Γ-point phonons with their ground state (20 atoms, 162 k-points): 3.2 min on 16 vCPUs (AMD EPYC).", "pydefect, finite-size charge corrections, 36 runs: 2 to 7 s each on 4 vCPUs, summing to 1.7 min.", "Its runs, timed or not, include those on the perfect crystal, and any on an element, but not those behind its hull of competing phases."]}}